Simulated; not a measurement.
{"material": "amorphous SiO₂/largely crystalline HfO₂ with an oxide layer of 75% Lu and 25% La", "family": "dipole layers between amorphous silica and largely crystalline hafnia", "design": {"dopant": "La", "codopant": "Lu", "share": 75}, "added_cations_1e14_per_cm2": {"La": 1.81, "Lu": 5.44}, "method": "Learned potentials made this structure. NEP89 quenched the two films, and PET-MAD relaxed them, and then, with every mass set to 25 u, melted the middle of the stack at 5000 K, held it at 3200 K for 4.5 ps, cooled it to 1400 K in 9 ps and then to 100 K, and relaxed it. r²SCAN at 500 eV (PAW, Γ point, dipole correction) then relaxed it for up to 12 steps, towards 0.12 eV/Å. Atoms tagged 0 stayed where the potentials put them, and those tagged 2 moved as one body. The undoped stacks' and crystalline oxides' values were calculated beforehand in the DFT code, with the same PAW files. A threshold shift is the vacuum step of a blank, which is the same stack with a layer of HfO₂, less this stack's.", "check_against_measurements": "This method missed its check: for six elements, differences between mean shifts were 0.32 V off, where 0.25 was allowed and predicting no change gives 0.44. That supports a large change's direction, and not its size. The other quantities are unchecked. No measured shift was compared for Lu.", "limits": "There is no silicon channel, gate metal or fixed charge, and the layer was put at the interface by hand. The potentials have no explicit long-range electrostatics. PET-MAD's energies favour large dipoles more than r²SCAN's do, so it probably exaggerates differences between layers. The slab's free faces can set its gap. The melt's height is fixed by an assumed volume for each oxide, which the added thickness mostly repeats.", "note": "This is one small glass. Its step scatters from glass to glass by 0.6 to 1.2 V, depending on the layer, so only the mean of many is a prediction. A state's shares are as the DFT code divides it among the atoms, and another division would give other shares.", "zero_of_the_shifts": "The blank only adds HfO₂ to HfO₂, which should shift nothing, yet its vacuum step lies 0.26 ± 0.05 V from that of the stack with no layer, for an unknown cause. So the zero of these shifts is unsure by about that much, and those from the blank were mostly more negative than the measured ones.", "threshold_shift_of_all_cells_V": {"mean": -0.294, "standard_error": 0.073, "cells": 128, "mean_from_the_stack_with_no_layer": -0.029}, "r2SCAN": {"vacuum_step_hafnia_less_silica_eV": 0.323, "slab_gap_eV": 3.873, "highest_filled_state_shares": {"O": 0.95, "Si": 0.0, "Hf": 0.05, "Lu": 0.0, "La": 0.0}, "lowest_empty_state_shares": {"O": 0.7, "Si": 0.19, "Hf": 0.01, "Lu": 0.02, "La": 0.08}, "threshold_shift_V": -1.823, "largest_force_left_eV_per_angstrom": 0.079, "dopants": {"La": {"effective_coordination_number": 3.74, "oxygen_bond_angstrom": 2.292, "share_of_its_oxygens_on_Si": 0.38, "share_of_its_oxygens_on_Hf": 0.25}, "Lu": {"effective_coordination_number": 5.72, "oxygen_bond_angstrom": 2.247, "share_of_its_oxygens_on_Si": 0.35, "share_of_its_oxygens_on_Hf": 0.54}}, "Si_O_Si_bridges": 44, "oxygens_on_one_Si": 8, "O_O_bonds": 0}, "structure_from_the_learned_potentials": {"cell_angstrom": [10.5, 10.5, 29.0], "elements": "O Si O O O O Si O O O Si O O O Si O O Si O Si O Si O O O Si O Si Si O Si Si O O O O Si O O O O O Si O O O O O Si Si Si Si O O O O O O O O Si O O Si Si Si O O Si O Si O O Hf O Hf Hf Hf Hf O Hf O Hf Hf O O Hf O Hf O Hf O Hf O O Hf O O O Hf O Hf O O O O O O O O O O Hf O O O O O O O O O O O Hf Hf Hf O Hf O O Hf O O O O Hf O Hf O Hf O O O O O O Lu O Lu O Lu Lu O Lu O O Lu O La O O O La", "tags": "01010000100110100100010101110100001000111101111011010101101111101001001111221122122112121211222211111221222112212122211112221221111212111222212111111111111111111111", "positions_angstrom": [[2.121, 7.28, 5.143], [6.37, 8.675, 9.87], [10.264, 1.556, 7.878], [2.916, 2.871, 12.146], [2.691, 8.242, 7.632], [8.355, 8.876, 6.698], [4.831, 10.38, 6.027], [0.05, 10.174, 5.917], [8.148, 3.552, 11.913], [6.27, 8.581, 8.266], [0.687, 0.964, 6.654], [3.001, 9.841, 12.063], [1.594, 2.774, 9.763], [10.127, 7.461, 5.514], [2.629, 8.688, 13.169], [0.096, 8.623, 7.93], [5.405, 4.219, 6.293], [5.402, 5.875, 10.067], [1.073, 3.748, 7.483], [0.381, 2.865, 8.637], [3.674, 9.359, 5.448], [9.293, 2.71, 11.138], [3.021, 3.514, 5.62], [3.091, 7.28, 17.904], [0.8, 4.905, 5.159], [6.721, 4.194, 12.314], [1.971, 1.494, 15.473], [4.334, 2.219, 12.605], [0.868, 6.426, 5.727], [6.992, 5.274, 13.477], [1.425, 3.586, 5.908], [3.498, 0.993, 8.249], [4.831, 1.484, 5.553], [4.603, 10.494, 7.619], [7.617, 9.456, 10.508], [6.742, 6.724, 6.536], [9.913, 8.779, 6.468], [4.023, 2.496, 7.851], [3.177, 0.553, 9.744], [1.66, 5.005, 11.251], [7.119, 10.384, 12.987], [7.747, 7.298, 19.938], [6.857, 8.356, 6.78], [3.905, 6.188, 10.567], [2.406, 7.291, 12.329], [9.603, 3.276, 9.617], [6.366, 7.14, 10.447], [1.055, 6.288, 7.346], [2.358, 6.44, 10.963], [3.553, 1.542, 15.46], [1.317, 7.613, 8.235], [10.103, 9.193, 13.846], [0.813, 2.128, 5.505], [1.208, 9.033, 13.822], [2.126, 0.716, 7.397], [4.872, 1.191, 11.491], [4.248, 1.295, 13.948], [6.137, 9.443, 5.784], [8.791, 1.183, 11.176], [1.543, 7.229, 9.795], [4.01, 10.425, 10.964], [0.207, 2.932, 11.954], [6.05, 4.686, 10.919], [5.452, 5.758, 6.906], [8.211, 10.288, 11.807], [3.242, 7.932, 6.115], [4.287, 6.706, 6.299], [4.993, 9.26, 10.478], [4.372, 2.923, 6.308], [5.309, 5.519, 8.513], [1.625, 3.379, 11.282], [9.688, 10.337, 14.922], [4.252, 9.834, 20.193], [7.675, 5.859, 18.366], [2.538, 3.418, 21.836], [4.288, 4.832, 22.322], [4.369, 5.846, 18.663], [9.698, 3.29, 19.619], [4.288, 10.08, 22.335], [6.042, 5.944, 22.041], [6.008, 8.411, 19.768], [9.537, 3.415, 21.84], [0.788, 4.83, 22.322], [2.567, 8.422, 19.678], [4.419, 0.402, 16.273], [2.538, 0.692, 22.039], [9.492, 8.381, 19.622], [4.287, 8.706, 23.807], [0.844, 0.587, 18.621], [7.784, 3.457, 23.794], [4.276, 0.618, 18.541], [4.326, 4.559, 20.221], [9.539, 2.164, 23.424], [2.537, 8.666, 21.852], [4.284, 3.46, 23.792], [0.789, 10.078, 22.335], [7.242, 2.503, 15.164], [7.766, 5.361, 16.326], [0.765, 1.927, 20.095], [0.902, 5.64, 18.249], [6.049, 1.699, 18.272], [7.79, 4.83, 22.325], [0.788, 6.264, 23.853], [5.919, 7.086, 18.061], [4.288, 1.021, 23.852], [6.035, 3.42, 21.838], [6.036, 8.668, 21.852], [5.901, 4.477, 18.051], [8.98, 7.419, 17.769], [0.789, 1.02, 23.854], [0.791, 3.459, 23.792], [0.787, 9.758, 20.181], [2.538, 7.411, 23.431], [2.562, 1.762, 18.138], [7.794, 6.264, 23.855], [9.538, 0.687, 22.044], [6.04, 0.693, 22.041], [0.898, 4.62, 20.245], [0.779, 7.314, 19.469], [7.6, 4.629, 20.109], [2.498, 9.824, 18.236], [9.539, 5.942, 22.037], [9.536, 8.664, 21.85], [4.288, 6.265, 23.851], [6.053, 3.181, 19.734], [7.787, 10.078, 22.337], [6.038, 2.168, 23.422], [4.302, 7.269, 20.133], [2.46, 3.208, 19.667], [0.787, 3.493, 18.123], [6.5, 8.775, 15.366], [2.539, 2.169, 23.421], [4.009, 3.088, 15.804], [2.537, 5.944, 22.036], [9.64, 9.826, 18.17], [9.484, 4.99, 18.482], [7.79, 0.669, 18.554], [7.788, 1.019, 23.857], [9.54, 7.41, 23.431], [0.788, 8.706, 23.807], [6.04, 7.413, 23.433], [7.703, 0.303, 16.555], [7.783, 8.704, 23.808], [4.246, 2.089, 19.964], [7.923, 2.163, 19.908], [5.514, 3.271, 12.937], [7.75, 9.822, 20.099], [1.772, 3.53, 16.267], [9.383, 7.858, 14.474], [5.987, 4.287, 15.722], [5.068, 6.318, 15.44], [6.327, 0.53, 14.914], [9.188, 1.796, 15.743], [5.734, 9.587, 18.143], [8.54, 8.855, 16.267], [3.826, 8.532, 14.236], [10.393, 3.385, 15.168], [4.637, 8.273, 16.507], [2.819, 4.664, 18.132], [9.527, 5.414, 14.948], [9.528, 9.485, 12.354], [9.51, 1.781, 17.956], [0.917, 5.64, 16.278], [5.913, 7.392, 13.682]]}, "structure_after_r2SCAN": {"cell_angstrom": [10.5, 10.5, 29.0], "elements": "O Si O O O O Si O O O Si O O O Si O O Si O Si O Si O O O Si O Si Si O Si Si O O O O Si O O O O O Si O O O O O Si Si Si Si O O O O O O O O Si O O Si Si Si O O Si O Si O O Hf O Hf Hf Hf Hf O Hf O Hf Hf O O Hf O Hf O Hf O Hf O O Hf O O O Hf O Hf O O O O O O O O O O Hf O O O O O O O O O O O Hf Hf Hf O Hf O O Hf O O O O Hf O Hf O Hf O O O O O O Lu O Lu O Lu Lu O Lu O O Lu O La O O O La", "tags": "01010000100110100100010101110100001000111101111011010101101111101001001111221122122112121211222211111221222112212122211112221221111212111222212111111111111111111111", "positions_angstrom": [[2.121, 7.28, 5.143], [6.308, 8.678, 9.874], [10.264, 1.556, 7.878], [2.959, 2.932, 12.017], [2.691, 8.242, 7.632], [8.355, 8.876, 6.698], [4.831, 10.38, 6.027], [0.05, 10.174, 5.917], [8.2, 3.662, 11.891], [6.27, 8.581, 8.266], [0.687, 0.964, 6.654], [2.848, 9.823, 11.973], [1.603, 2.752, 9.724], [10.127, 7.461, 5.514], [2.527, 8.704, 13.127], [0.096, 8.623, 7.93], [5.405, 4.219, 6.293], [5.397, 5.874, 10.066], [1.073, 3.748, 7.483], [0.381, 2.865, 8.637], [3.674, 9.359, 5.448], [9.294, 2.783, 11.087], [3.021, 3.514, 5.62], [3.056, 7.701, 17.705], [0.8, 4.905, 5.159], [6.71, 4.186, 12.252], [1.819, 1.68, 15.341], [4.324, 2.199, 12.484], [0.868, 6.426, 5.727], [6.852, 5.296, 13.394], [1.425, 3.586, 5.908], [3.498, 0.993, 8.249], [4.831, 1.484, 5.553], [4.603, 10.494, 7.619], [7.499, 9.54, 10.503], [6.742, 6.724, 6.536], [9.913, 8.779, 6.468], [4.023, 2.496, 7.851], [3.109, 0.522, 9.705], [1.619, 5.016, 11.182], [7.11, 10.65, 12.932], [7.641, 7.596, 19.682], [6.857, 8.356, 6.78], [3.899, 6.17, 10.562], [2.403, 7.265, 12.331], [9.62, 3.365, 9.575], [6.361, 7.14, 10.436], [1.055, 6.288, 7.346], [2.355, 6.44, 10.954], [3.398, 1.701, 15.326], [1.317, 7.613, 8.235], [9.99, 9.264, 13.757], [0.813, 2.128, 5.505], [1.078, 8.998, 13.728], [2.126, 0.716, 7.397], [4.821, 1.104, 11.418], [4.115, 1.353, 13.845], [6.137, 9.443, 5.784], [8.726, 1.284, 11.024], [1.548, 7.252, 9.792], [3.915, 10.364, 10.921], [0.216, 2.913, 11.898], [6.056, 4.647, 10.84], [5.452, 5.758, 6.906], [8.147, 10.429, 11.738], [3.242, 7.932, 6.115], [4.287, 6.706, 6.299], [4.878, 9.178, 10.438], [4.372, 2.923, 6.308], [5.309, 5.519, 8.513], [1.622, 3.391, 11.227], [9.641, 10.394, 14.861], [4.094, 10.094, 20.012], [7.505, 6.11, 18.217], [2.346, 3.693, 21.654], [4.096, 5.107, 22.14], [4.178, 6.143, 18.449], [9.527, 3.434, 19.469], [4.096, 10.354, 22.153], [5.85, 6.219, 21.86], [5.868, 8.678, 19.609], [9.345, 3.69, 21.658], [0.596, 5.105, 22.14], [2.438, 8.682, 19.5], [4.268, 0.581, 16.166], [2.346, 0.967, 21.857], [9.44, 8.614, 19.506], [4.095, 8.981, 23.625], [0.692, 0.841, 18.451], [7.592, 3.732, 23.612], [4.107, 0.917, 18.412], [4.124, 4.84, 20.01], [9.347, 2.439, 23.242], [2.345, 8.941, 21.67], [4.092, 3.735, 23.611], [0.597, 10.353, 22.153], [7.214, 2.721, 15.105], [7.52, 5.823, 16.108], [0.634, 2.164, 19.93], [0.421, 5.887, 18.052], [5.869, 2.005, 18.067], [7.598, 5.105, 22.143], [0.596, 6.539, 23.671], [5.792, 7.382, 17.898], [4.096, 1.296, 23.67], [5.843, 3.695, 21.656], [5.844, 8.942, 21.67], [5.731, 4.753, 17.867], [9.18, 7.406, 17.677], [0.597, 1.295, 23.672], [0.599, 3.734, 23.61], [0.605, 10.008, 20.003], [2.346, 7.686, 23.249], [2.421, 2.089, 17.956], [7.602, 6.539, 23.673], [9.346, 0.962, 21.862], [5.848, 0.968, 21.859], [0.599, 4.882, 20.043], [0.713, 7.529, 19.341], [7.353, 4.95, 19.958], [2.338, 10.139, 18.09], [9.347, 6.217, 21.855], [9.344, 8.939, 21.668], [4.096, 6.54, 23.669], [5.864, 3.465, 19.564], [7.595, 10.353, 22.155], [5.846, 2.443, 23.24], [4.146, 7.518, 19.962], [2.274, 3.546, 19.476], [0.619, 3.719, 17.967], [6.394, 8.975, 15.267], [2.347, 2.444, 23.239], [3.901, 3.244, 15.619], [2.345, 6.219, 21.855], [9.47, 9.958, 18.006], [9.12, 4.911, 18.122], [7.554, 0.882, 18.391], [7.596, 1.294, 23.675], [9.348, 7.685, 23.249], [0.596, 8.98, 23.625], [5.848, 7.688, 23.251], [7.624, 0.452, 16.404], [7.591, 8.979, 23.626], [4.072, 2.371, 19.808], [7.714, 2.421, 19.718], [5.579, 3.15, 12.797], [7.576, 10.098, 19.965], [1.661, 3.774, 16.157], [9.18, 7.962, 14.334], [5.864, 4.463, 15.657], [4.881, 6.442, 15.333], [6.245, 0.744, 14.827], [9.159, 1.906, 15.622], [5.68, 9.927, 18.035], [8.444, 8.95, 16.195], [3.721, 8.684, 14.189], [10.298, 3.53, 15.028], [4.491, 8.616, 16.38], [2.543, 5.068, 17.978], [9.324, 5.509, 14.783], [9.466, 9.622, 12.259], [9.374, 1.924, 17.832], [0.707, 5.829, 16.093], [5.85, 7.456, 13.695]]}, "run_times": ["melt and quench of 2 cells with the learned potential PET-MAD, 64 runs (164 atoms): 2,063 to 4,478 s each on 4 vCPUs (AMD EPYC, Intel Xeon).", "r²SCAN relaxation, 128 runs (164 atoms): 134 to 1,118 s each on 16 vCPUs (AMD EPYC, Intel Xeon).", "HSE06 single point, 4 runs (164 atoms): 460 to 933 s each on 16 vCPUs (AMD EPYC, Intel Xeon)."]}